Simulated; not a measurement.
{"material": "amorphous SiO₂/largely crystalline HfO₂ with an oxide layer of 50% In and 50% La, at 10.9×10¹⁴ cations/cm²", "family": "thinner and thicker dipole layers between amorphous silica and largely crystalline hafnia", "design": {"dopant": "In", "codopant": "La", "share": 50, "cations": 12}, "added_cations_1e14_per_cm2": {"In": 5.44, "La": 5.44}, "method": "Learned potentials made this structure. NEP89 quenched the two films, and PET-MAD relaxed them, and then, with every mass set to 25 u, melted the middle of the stack at 5000 K, held it at 3200 K for 4.5 ps, cooled it to 1400 K in 9 ps and then to 100 K, and relaxed it. r²SCAN at 500 eV (PAW, Γ point, dipole correction) then relaxed it for up to 12 steps, towards 0.12 eV/Å. Atoms tagged 0 stayed where the potentials put them, and those tagged 2 moved as one body. The undoped stacks' and crystalline oxides' values were calculated beforehand in the DFT code, with the same PAW files. A threshold shift is the vacuum step of a blank, which is the same stack with a layer of HfO₂, less this stack's. The blank's layer has as many cations as this one. What HSE06 adds to the blank is taken from a blank with eight. No cell was tested for whether bonds still join the silica to the hafnia.", "check_against_measurements": "At this dose the method failed its check. With La, Al and Y, mean shifts from the blank were 0.37 V off, where predicting no shift gives 0.29, though the three came out in the measured order. From the stack with no layer, which wasn't the check's zero, they were 0.20 V off. The measured values were interpolated or scaled from other doses, and the other elements and quantities are unchecked at this one. No measured shift was compared for In. Measured with La alone, in other stacks: −55 mV for each 10¹⁴/cm² (Suarez-Segovia et al., IEEE Electron Device Letters), and −0.35 V from a cap of unknown dose (Sato et al., VLSI Symposium 2008).", "limits": "There is no silicon channel, gate metal or fixed charge, and the layer was put at the interface by hand. The potentials have no explicit long-range electrostatics. PET-MAD's energies favour large dipoles more than r²SCAN's do, so it probably exaggerates differences between layers. The slab's free faces can set its gap. The melt's height is fixed by an assumed volume for each oxide, which the added thickness mostly repeats.", "note": "This is one small glass. Its step scatters from glass to glass by 0.6 to 1.2 V, depending on the layer, so only the mean of many is a prediction. A state's shares are as the DFT code divides it among the atoms, and another division would give other shares.", "zero_of_the_shifts": "The blank only adds HfO₂ to HfO₂, which should shift nothing, yet its vacuum step lies 0.41 ± 0.05 V from that of the stack with no layer, for an unknown cause. So the zero of these shifts is unsure by about that much, and those from the blank were mostly more negative than the measured ones.", "threshold_shift_of_all_cells_V": {"mean": -0.712, "standard_error": 0.066, "cells": 126, "mean_from_the_stack_with_no_layer": -0.309}, "r2SCAN": {"vacuum_step_hafnia_less_silica_eV": -2.046, "slab_gap_eV": 2.895, "highest_filled_state_shares": {"O": 0.94, "Si": 0.01, "Hf": 0.03, "La": 0.01, "In": 0.0}, "lowest_empty_state_shares": {"O": 0.51, "Si": 0.01, "Hf": 0.13, "La": 0.0, "In": 0.35}, "threshold_shift_V": -0.277, "largest_force_left_eV_per_angstrom": 1.53, "dopants": {"In": {"effective_coordination_number": 4.91, "oxygen_bond_angstrom": 2.162, "share_of_its_oxygens_on_Si": 0.39, "share_of_its_oxygens_on_Hf": 0.64}, "La": {"effective_coordination_number": 5.6, "oxygen_bond_angstrom": 2.423, "share_of_its_oxygens_on_Si": 0.5, "share_of_its_oxygens_on_Hf": 0.43}}, "Si_O_Si_bridges": 37, "oxygens_on_one_Si": 23, "O_O_bonds": 0}, "structure_from_the_learned_potentials": {"cell_angstrom": [10.5, 10.5, 31.0], "elements": "O O O O O Si Si O Si Si Si Si O O O O O O Si O O O Si O Si Si O Si Si O O O O O O Si O O O O Si O O O O Si Si Si O O O Si Si Si O O O O O O O Si O O O Si O O Si Si O O Hf Hf O Hf Hf O Hf O O O O O Hf O O O O Hf O O Hf Hf Hf Hf Hf O Hf O O Hf Hf O O O O O O O O Hf O O Hf O Hf O O O O O Hf O O Hf O O O O O Hf O O O O Hf O Hf O O O Hf O La La O O O O O O O In O La O O O In In O O O In O O O In In La La O La", "tags": "111000101010110100111100010011000101110011101011010100111101110001110000212121122211121111122121111122212111222222222221211111122122211121121222111111111111111111111111111111", "positions_angstrom": [[7.993, 1.049, 10.275], [1.224, 7.781, 10.083], [8.439, 10.072, 13.442], [3.056, 2.138, 5.606], [9.836, 2.84, 7.899], [6.588, 8.017, 8.856], [8.417, 9.855, 18.683], [6.633, 6.939, 7.652], [2.75, 8.214, 9.672], [5.746, 5.693, 7.164], [9.2, 4.906, 12.043], [9.728, 3.36, 6.344], [9.313, 9.447, 10.883], [1.659, 4.738, 18.583], [7.892, 8.933, 8.701], [1.577, 0.308, 12.114], [4.562, 0.267, 6.773], [6.863, 2.815, 7.839], [6.655, 7.992, 11.674], [1.695, 2.91, 11.946], [5.451, 2.877, 10.169], [6.556, 7.168, 10.255], [1.737, 2.535, 6.44], [1.404, 1.349, 7.516], [3.181, 6.99, 7.019], [0.686, 6.26, 10.318], [0.522, 5.616, 8.848], [4.098, 9.515, 7.64], [9.188, 8.968, 12.471], [0.07, 6.606, 18.172], [2.936, 9.624, 8.792], [5.341, 8.984, 8.529], [10.031, 4.957, 6.47], [8.054, 7.73, 12.435], [1.696, 6.51, 6.618], [0.835, 1.575, 11.558], [3.592, 8.12, 11.049], [6.565, 9.738, 15.644], [3.284, 7.019, 8.654], [5.412, 4.876, 8.525], [4.019, 8.024, 12.612], [0.642, 1.66, 9.957], [8.045, 5.029, 13.205], [1.871, 3.975, 7.208], [10.452, 4.567, 13.063], [6.883, 3.196, 6.244], [0.496, 1.764, 15.618], [1.532, 4.383, 12.54], [3.531, 8.483, 6.517], [0.135, 0.171, 15.485], [0.426, 2.668, 5.484], [0.499, 5.122, 17.535], [5.512, 3.273, 8.639], [0.095, 1.511, 8.471], [9.726, 6.088, 11.058], [4.662, 1.282, 15.102], [1.717, 5.455, 11.315], [4.274, 4.93, 16.092], [6.562, 4.777, 6.115], [0.042, 8.507, 13.157], [7.123, 2.26, 12.463], [8.615, 10.166, 9.587], [9.449, 0.382, 8.374], [4.343, 6.039, 6.439], [8.344, 2.953, 5.636], [8.374, 2.084, 11.476], [6.298, 9.503, 11.499], [5.498, 7.186, 12.613], [0.892, 5.282, 7.31], [4.426, 1.811, 6.397], [4.299, 2.592, 7.82], [5.72, 2.302, 5.549], [7.353, 1.906, 25.086], [0.312, 9.1, 21.118], [2.1, 0.763, 25.505], [0.266, 2.995, 21.439], [3.852, 1.913, 25.086], [7.552, 5.824, 20.134], [7.333, 0.613, 21.456], [2.097, 6.016, 25.513], [0.35, 3.166, 23.507], [9.1, 8.456, 25.455], [1.936, 1.95, 14.943], [8.696, 2.079, 21.279], [3.998, 1.476, 21.541], [5.605, 0.762, 25.509], [5.406, 10.147, 21.903], [5.197, 4.202, 13.639], [4.639, 2.458, 17.631], [7.408, 3.789, 21.009], [8.985, 9.775, 21.876], [0.348, 5.691, 23.699], [3.848, 7.166, 25.083], [1.095, 8.896, 17.654], [9.101, 9.824, 23.977], [6.0, 7.036, 19.158], [8.677, 6.858, 17.369], [3.774, 0.291, 20.009], [3.961, 4.928, 20.978], [9.13, 4.504, 21.886], [9.098, 6.014, 25.516], [0.349, 1.909, 25.086], [5.601, 9.827, 23.98], [7.738, 8.321, 18.532], [5.6, 6.018, 25.512], [3.766, 3.08, 20.346], [6.654, 6.19, 17.369], [1.791, 4.608, 21.603], [7.352, 0.441, 23.688], [5.599, 3.204, 25.46], [9.101, 3.201, 25.469], [2.099, 9.83, 23.977], [2.097, 8.457, 25.449], [0.349, 8.417, 23.496], [7.351, 7.163, 25.085], [0.349, 0.444, 23.69], [9.1, 4.573, 23.994], [7.359, 3.164, 23.507], [5.596, 8.459, 25.455], [1.558, 8.356, 19.561], [3.851, 8.418, 23.497], [2.175, 9.514, 21.855], [5.771, 4.051, 17.626], [4.949, 5.235, 19.172], [2.066, 7.873, 16.289], [9.014, 4.434, 15.141], [1.826, 1.758, 21.401], [7.355, 8.413, 23.499], [3.849, 5.69, 23.7], [9.407, 4.576, 17.364], [3.853, 0.444, 23.693], [5.6, 4.578, 23.991], [2.102, 3.204, 25.46], [8.525, 6.421, 15.464], [5.708, 4.692, 21.892], [5.874, 7.671, 21.084], [0.348, 7.165, 25.082], [4.658, 8.477, 18.889], [4.0, 8.801, 20.824], [9.099, 0.758, 25.506], [10.025, 7.271, 21.11], [7.352, 5.69, 23.699], [2.097, 4.577, 23.989], [3.852, 3.166, 23.504], [6.028, 4.355, 11.658], [6.075, 0.35, 13.455], [4.144, 9.47, 13.284], [0.001, 2.87, 19.534], [7.18, 3.999, 15.915], [0.476, 2.2, 17.18], [7.269, 3.339, 18.927], [9.707, 2.6, 15.05], [8.422, 0.508, 17.48], [1.213, 6.256, 20.201], [6.017, 2.13, 21.361], [6.148, 5.982, 14.857], [2.345, 10.427, 17.52], [2.496, 4.565, 13.802], [0.806, 5.118, 15.943], [9.058, 2.487, 18.122], [8.646, 9.939, 15.527], [8.624, 3.725, 11.039], [9.625, 8.586, 16.823], [7.264, 10.491, 19.627], [7.891, 7.129, 21.712], [3.226, 6.801, 20.825], [3.029, 7.236, 13.596], [9.945, 9.801, 19.286], [3.756, 3.096, 14.815], [2.56, 6.112, 15.307], [2.251, 2.031, 18.763], [1.815, 9.693, 14.03], [9.807, 1.72, 12.145], [4.866, 0.103, 17.111]]}, "structure_after_r2SCAN": {"cell_angstrom": [10.5, 10.5, 31.0], "elements": "O O O O O Si Si O Si Si Si Si O O O O O O Si O O O Si O Si Si O Si Si O O O O O O Si O O O O Si O O O O Si Si Si O O O Si Si Si O O O O O O O Si O O O Si O O Si Si O O Hf Hf O Hf Hf O Hf O O O O O Hf O O O O Hf O O Hf Hf Hf Hf Hf O Hf O O Hf Hf O O O O O O O O Hf O O Hf O Hf O O O O O Hf O O Hf O O O O O Hf O O O O Hf O Hf O O O Hf O La La O O O O O O O In O La O O O In In O O O In O O O In In La La O La", "tags": "111000101010110100111100010011000101110011101011010100111101110001110000212121122211121111122121111122212111222222222221211111122122211121121222111111111111111111111111111111", "positions_angstrom": [[7.918, 1.176, 10.18], [1.039, 7.941, 9.841], [8.26, 10.443, 13.219], [3.056, 2.138, 5.606], [9.836, 2.84, 7.899], [6.588, 8.017, 8.856], [7.889, 10.482, 18.294], [6.633, 6.939, 7.652], [2.631, 8.217, 9.594], [5.746, 5.693, 7.164], [8.905, 5.175, 11.84], [9.728, 3.36, 6.344], [9.315, 9.628, 10.856], [1.62, 5.29, 18.021], [7.892, 8.933, 8.701], [1.423, 0.798, 12.325], [4.562, 0.267, 6.773], [6.863, 2.815, 7.839], [6.62, 8.214, 11.575], [1.483, 3.314, 11.893], [5.374, 2.91, 10.172], [6.56, 7.198, 10.268], [1.737, 2.535, 6.44], [1.404, 1.349, 7.516], [3.181, 6.99, 7.019], [0.491, 6.455, 10.211], [0.522, 5.616, 8.848], [4.098, 9.515, 7.64], [9.115, 9.254, 12.447], [-0.424, 6.9, 18.2], [2.936, 9.624, 8.792], [5.341, 8.984, 8.529], [10.031, 4.957, 6.47], [7.98, 8.013, 12.424], [1.696, 6.51, 6.618], [0.685, 1.936, 11.526], [3.322, 7.963, 11.017], [6.223, 10.123, 15.246], [3.284, 7.019, 8.654], [5.412, 4.876, 8.525], [3.828, 8.196, 12.529], [0.656, 1.793, 9.934], [7.731, 5.354, 12.956], [1.871, 3.975, 7.208], [10.114, 4.88, 12.931], [6.883, 3.196, 6.244], [0.052, 2.222, 15.743], [1.229, 4.752, 12.533], [3.531, 8.483, 6.517], [-0.09, 0.594, 15.432], [0.426, 2.668, 5.484], [-0.031, 5.342, 17.659], [5.512, 3.273, 8.639], [0.095, 1.511, 8.471], [9.49, 6.327, 10.849], [4.106, 1.493, 14.58], [1.47, 5.834, 11.354], [3.948, 5.472, 15.91], [6.562, 4.777, 6.115], [-0.063, 8.896, 13.258], [6.994, 2.526, 12.343], [8.549, 10.247, 9.562], [9.449, 0.382, 8.374], [4.343, 6.039, 6.439], [8.344, 2.953, 5.636], [8.202, 2.331, 11.307], [6.271, 9.697, 11.214], [5.386, 7.544, 12.451], [0.892, 5.282, 7.31], [4.426, 1.811, 6.397], [4.299, 2.592, 7.82], [5.72, 2.302, 5.549], [6.907, 2.805, 24.573], [-0.154, 10.009, 20.684], [1.654, 1.661, 24.993], [-0.182, 3.886, 20.852], [3.407, 2.812, 24.573], [7.094, 6.594, 19.694], [6.878, 1.458, 20.943], [1.651, 6.915, 25.001], [-0.096, 4.065, 22.994], [8.654, 9.355, 24.942], [1.603, 2.755, 15.57], [8.307, 2.915, 20.482], [3.554, 2.242, 21.034], [5.159, 1.661, 24.996], [4.986, 10.961, 21.413], [4.799, 4.521, 13.394], [4.31, 2.992, 16.994], [6.896, 4.664, 20.586], [8.538, 10.743, 21.412], [-0.098, 6.59, 23.186], [3.402, 8.065, 24.57], [0.738, 9.63, 17.214], [8.655, 10.723, 23.464], [5.535, 7.755, 18.694], [8.328, 7.296, 17.136], [3.404, 1.079, 19.499], [3.462, 5.728, 20.44], [8.686, 5.326, 21.399], [8.652, 6.913, 25.003], [-0.096, 2.808, 24.574], [5.156, 10.726, 23.468], [7.312, 8.938, 18.153], [5.154, 6.917, 25.0], [3.362, 3.837, 19.885], [6.266, 6.812, 17.033], [1.337, 5.464, 21.148], [6.907, 1.34, 23.175], [5.154, 4.103, 24.948], [8.655, 4.1, 24.956], [1.654, 10.729, 23.464], [1.651, 9.356, 24.936], [-0.097, 9.316, 22.984], [6.905, 8.062, 24.573], [-0.097, 1.343, 23.178], [8.654, 5.472, 23.481], [6.914, 4.063, 22.994], [5.15, 9.357, 24.942], [1.016, 9.189, 19.18], [3.405, 9.317, 22.984], [1.769, 10.454, 21.363], [5.358, 4.694, 17.214], [4.467, 6.024, 18.747], [1.717, 8.37, 16.127], [8.767, 4.929, 14.965], [1.266, 2.607, 20.729], [6.909, 9.312, 22.986], [3.403, 6.589, 23.187], [8.777, 5.045, 17.168], [3.408, 1.343, 23.18], [5.154, 5.477, 23.478], [1.656, 4.102, 24.948], [8.175, 6.862, 15.231], [5.198, 5.558, 21.402], [5.399, 8.45, 20.63], [-0.098, 8.064, 24.57], [4.183, 9.183, 18.441], [3.577, 9.584, 20.371], [8.653, 1.656, 24.994], [9.493, 8.199, 20.738], [6.906, 6.589, 23.187], [1.651, 5.476, 23.477], [3.406, 4.065, 22.991], [5.77, 4.607, 11.464], [5.763, 0.659, 13.027], [3.851, 9.764, 12.824], [-0.421, 4.291, 18.977], [6.715, 4.497, 15.699], [-0.211, 2.431, 17.364], [6.68, 3.995, 18.673], [9.321, 2.992, 15.022], [7.829, 1.038, 17.037], [0.701, 7.138, 19.889], [5.559, 2.943, 20.994], [5.746, 6.449, 14.619], [2.142, 10.999, 17.029], [2.058, 4.949, 13.875], [0.119, 5.541, 15.942], [8.406, 3.064, 17.975], [8.332, 10.34, 15.247], [8.419, 3.966, 10.837], [9.311, 8.999, 16.564], [6.704, 11.142, 19.198], [7.421, 7.992, 21.217], [2.721, 7.649, 20.414], [3.302, 7.421, 13.888], [9.379, 10.598, 18.923], [3.509, 3.488, 14.662], [2.034, 6.417, 15.442], [2.095, 2.842, 18.06], [1.854, 10.1, 14.072], [9.641, 2.069, 12.01], [4.634, 0.576, 16.714]]}, "run_times": ["melt and quench of 2 cells with the learned potential PET-MAD, 64 runs (174 atoms): 2,218 to 4,965 s each on 4 vCPUs (AMD EPYC, Intel Xeon).", "r²SCAN relaxation, 128 runs (174 atoms): 149 to 1,180 s each on 16 vCPUs (AMD EPYC, Intel Xeon).", "HSE06 single point, 4 runs (174 atoms): 470 to 795 s each on 16 vCPUs (AMD EPYC, Intel Xeon)."]}